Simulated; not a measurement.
{"formula": "Mg2MoRh5B2", "space_group": "P4/mbm", "property": "orbital make-up of the electronic states", "method": {"name": "r²SCAN, with Löwdin's projections of the states", "program": "our DFT code", "known_error": "In our tests on 61 crystals, our DFT code and VASP agreed within 0.05 eV on a centre and 1 point on a share nine times in ten, but another choice of orbitals often changes a share by 10 to 60% of itself, and typically moves a centre by 0.1 eV, or by 0.3 for an early metal's d and 0.7 for a metal's p."}, "notes": ["Our DFT code projects the states on free atoms' orbitals, made orthogonal by Löwdin's method, and our own script averages over energy, so counts and shares are approximate.", "A shell's centre is the mean energy of the middle 80% of its filled states, over all its element's atoms, and its marks are the means around their 10% and 90% points. Its count includes its share of the bonds, so a formally empty shell has one too.", "Energies are from the Fermi level, and states are counted down to −12 eV, or −17 for Mo 4d and B 2p. A shell may have gaps between its marks, so its centre is a mean and needn't be a level. Weight in a distant band can pull a mark far out, and the centre too.", "Densities of states are of both spins, and are converged to about 5%, except beside narrow peaks and in dips. Those at the Fermi level are averaged over about 0.1 eV, so beside a steep edge they take in its tail.", "The rest of the states lies in shells that aren't named, such as most elements' outer s, or in no orbital, as between the atoms. Most metals' empty p shells aren't projected on, so their neighbours' counts and shares take in part of that weight."], "structure": {"cell": {"a": 9.54, "c": 2.884}, "sites": [["Mg", "4g", 0.1776, 0.6776, 0], ["Mo", "2a", 0, 0, 0], ["Rh", "2c", 0, 0.5, 0.5], ["Rh", "8j", 0.0712, 0.2211, 0.5], ["B", "4g", 0.3787, 0.8787, 0]], "relaxed_in": "r²SCAN", "starting_structure": "a calculated one from the Alexandria database"}, "values": {"filled_shells": {"Mo 4d": {"electrons_per_atom": 5.1, "centre_eV": -3.04, "lower_mark_eV": -5.2, "upper_mark_eV": -0.5}, "Rh 4d": {"electrons_per_atom": 8.3, "centre_eV": -3.3, "lower_mark_eV": -5.8, "upper_mark_eV": -1.4}, "B 2p": {"electrons_per_atom": 2.5, "centre_eV": -4.91, "lower_mark_eV": -6.7, "upper_mark_eV": -1.5}}, "states_at_the_fermi_level_per_eV_per_atom": 0.34, "mean_states_per_eV_per_atom_in_ranges_from_the_fermi_level": {"−1.5 to 0 eV": 0.51, "−0.3 to 0 eV": 0.32, "0 to 0.3 eV": 0.4, "0 to 1.5 eV": 0.57}, "shares_at_the_fermi_level_percent": {"Rh 4d": 55, "Mo 4d": 29, "B 2p": 6, "the rest": 10}, "states_at_the_fermi_level_per_eV_per_atom_of_its_element": {"Mo 4d": 0.98, "Rh 4d": 0.37, "B 2p": 0.11}}, "ground_state": {"method": "r²SCAN", "program": "our DFT code", "energy_above_hull_meV_per_atom": 51, "magnetic_order": "none"}, "notes_on_the_results": {"notes": ["Within 1.5 eV of the Fermi level the density of states, per eV and atom and averaged over about 0.1 eV, is highest (1.03) at the lower end of that range. Within 1.5 eV of the Fermi level it is lowest (0.31) at −0.15 eV."]}, "run_times": {"this_property": ["Our DFT code, r²SCAN single point with density of states (20 atoms, 192 k-points, 1,127-point k-mesh for the density of states): 60 s on 16 vCPUs (Intel Xeon)."]}}